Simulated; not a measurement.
{"formula": "C10H18N2O8Zn", "space_group": "P2_1/c", "property": "point defect", "of": {"defect": "H vacancy", "site": ["H", "4e", 0.162, 0.2411, 0.9423]}, "method": {"name": "r²SCAN+rVV10 supercell at one k-point, searched from several starting structures in PBEsol, corrected for its size, and set against HSE06's band edges", "program": "VASP 6.6.1, with our DFT code for the band edges and the permittivity, and pydefect 0.10.1 for the correction"}, "notes": ["The remaining notes are on the crystal's structure and ground state.", "The gap in r²SCAN+rVV10 is typically 20 to 30% too narrow, by our tests."], "caution": "Some of these results are doubtful; see the notes after them.", "values": {"host_band_gap_eV": 4.6, "stable_charges": [1, 0, -1], "transition_levels": [{"charges": "+1/0", "above_valence_band_eV": 0.59, "below_conduction_band_eV": 4.01}, {"charges": "0/-1", "above_valence_band_eV": 3.14, "below_conduction_band_eV": 1.46}], "formation_energy_with_fermi_level_at_valence_band_top_eV": {"+1": 1.2, "0": 1.79, "-1": 4.93}, "formation_energy_with_fermi_level_in_mid_gap_eV": 1.79, "growth_for_these_energies": {"chemical_potentials_from_elements_at_0_K_eV": {"H": -0.33}, "in_equilibrium_with": ["the phases into which the crystal would decompose, in its place", "elemental C", "solid H₂O from the Materials Project", "solid NH₃·H₂O", "solid (NH₄)₂CO₃·H₂O from OQMD"]}, "unpaired_electrons": {"+1": 0, "0": 1, "-1": 0}, "capture_of_a_carrier": {"charge_before": -1, "captures": "hole", "zero_phonon_line_eV": 3.14, "relaxation_energy_eV": 1.23, "mean_phonon_energy_meV": 114, "huang_rhys_factor": null, "classical_barrier_to_nonradiative_capture_eV": 0.75, "emission_peak_if_radiative_eV": 1.91, "emission_width_at_300_K_eV": 0.89}}, "structure": {"cell": {"a": 8.327, "b": 11.795, "c": 7.905, "beta": 114.98}, "sites": [["N", "4e", 0.4272, 0.2171, 0.0264], ["H", "4e", 0.1146, 0.7065, 0.5533], ["H", "4e", 0.1226, 0.6594, 0.745], ["H", "4e", 0.162, 0.2411, 0.9423], ["H", "4e", 0.3265, 0.1233, 0.4184], ["H", "4e", 0.3104, 0.6843, 0.2906], ["H", "4e", 0.374, 0.6289, 0.5176], ["H", "4e", 0.4514, 0.563, 0.364], ["H", "4e", 0.4686, 0.6216, 0.8747], ["H", "4e", 0.5286, 0.1601, 0.4082], ["Zn", "2a", 0, 0, 0], ["C", "4e", 0.0077, 0.0352, 0.3829], ["C", "4e", 0.0345, 0.5785, 0.9665], ["C", "4e", 0.2677, 0.1774, -0.0042], ["C", "4e", 0.418, 0.6437, 0.4075], ["C", "4e", 0.4541, 0.1646, 0.4932], ["O", "4e", 0.0183, 0.0802, 0.2449], ["O", "4e", 0.0773, 0.6731, 0.9265], ["O", "4e", 0.1451, 0.6391, 0.6349], ["O", "4e", 0.239, 0.0771, 0.0234]], "relaxed_in": "r²SCAN+rVV10", "starting_structure": "a measured one from the Crystallography Open Database"}, "ground_state": {"method": "r²SCAN+rVV10", "program": "our DFT code", "energy_above_hull_meV_per_atom": 180, "magnetic_order": "none"}, "notes_on_the_results": {"notes": ["Charges from +3 to −1 were calculated, in a supercell of 156 atoms whose images lie 8.7 Å apart. There, at one mean-value k-point, away from Γ, VASP relaxed ten defect structures with PBEsol, and then, with r²SCAN+rVV10, the best at each charge that the defect held. A relaxation stops, often at its first step in the second functional, once it is predicted to gain under 4 meV more in the first or 8 meV in the second, and that gain is counted. One that runs out of steps may have up to 50 meV left. The size correction (after Kumagai and Oba) uses a static permittivity of 3.4 to 5.0 by axis. Of two sites it is on the one that is lowest at a charge of +1, by 0.85 eV in PBEsol. Its other charges were started only there, and on another site its levels may differ. Of the nine sites that H has, only three were calculated.", "Aligned by the mean electrostatic potential, HSE06's valence-band top lies 0.80 eV below r²SCAN+rVV10's, and its conduction-band bottom 0.44 eV above r²SCAN+rVV10's, whose gap is 3.35 eV with the supercell's settings. Unless it is said below, a deep level stays put while those edges move, so its depth changes by that edge's shift.", "At a charge of +1, its nearest C (at first 1.10 Å away) moves about 0.35 Å outwards. At a charge of 0, with one unpaired electron and 87% of the atoms' spin on one C and one O, its nearest C (at first 1.10 Å away) moves about 0.05 Å outwards. At a charge of −1, its nearest C (at first 1.10 Å away) moves about 0.1 Å inwards.", "By these energies the crystal can't form from H₂, N₂ and O₂ at 1000 K and 1 bar (−0.71 eV for H, −1.03 eV for N and −1.10 eV for O), so, of the growths that its competing phases allow, the one that needs the least of those gases is taken, whether or not it is the best. These energies put the crystal 180 meV per atom above its competing phases of other formulas, so it is taken as level with them, which narrows the chemical potentials' range or fixes them.", "At a charge of −1 the defect can capture a hole from the valence-band top, which frees 3.14 eV. The atoms then move, by 2.8 amu^½ Å in mass-weighted distance, and give 1.23 eV to phonons, so the emission peaks at 1.91 eV. Of that relaxation, 0.26 eV is the correction for the cell's size, mostly for the ions' polarisation beyond it. The motion and its forces are only those within the cell. By the forces that set off that motion, the phonons' mean energy is 114 meV, and so the Huang–Rhys factor is 11. That makes the band 0.88 eV wide at half its height in the cold, and 0.89 eV at 300 K. The two states' parabolas cross 0.75 eV up, which is the classical barrier to capture without light. Any error in HSE06's gap passes into these energies. Stiff modes rule the phonons' mean energy, and far softer ones the atoms' motion, so that Huang–Rhys factor can't be trusted. The hole is taken from its band's edge, though by this method it first traps itself in this crystal, by 0.50 eV, which would lower the zero-phonon line by as much. In our tests in GaN, this method's emission peaks were 0.15 to 0.9 eV too low.", "It didn't settle on every site, so a lower one may have been missed.", "No growth is in equilibrium with so unstable a crystal. Its own atoms' chemical potentials are on average 0.18 eV higher than those that are used, and one element's may be many times that, which would shift the formation energies, but not the levels.", "The level (+1/0) lies inside r²SCAN's own valence band, and would leave the gap if it moved with that edge to HSE06's. By this method, the last hole at a charge of +1 is bound hardly more deeply, if at all, than one that traps itself in the perfect crystal, which gains 0.50 eV with its self-interaction avoided. So it may belong or pass to the host, and that charge may not be stable. HSE06 often makes so wide a gap too narrow, by a few tenths of an eV or, in the widest, by over 2 eV, so levels may lie further from one edge or both than is given, and one just inside the true gap may be missed. The edges' error also passes into the formation energies of charged states, and of those with a shallow or localised carrier.", "The remaining notes are on the crystal's structure and ground state.", "The crystal's relaxation moved far from the starting structure.", "Its volume ends 5% smaller than in the measured structure from which it began. The calculation leaves out thermal and zero-point expansion."], "on_the_method": {"known_error": "This sort of defect wasn't checked systematically, but donors' levels deeper than 0.1 eV were 0.4 eV from measured ones on average, and anion vacancies' 0.6 eV; formation energies were 0.5 eV off for Schottky and Frenkel pairs, nearly all in halides, and a like calculation of neutral oxygen vacancies was 0.8 eV off."}}, "run_times": {"this_property": ["Our DFT code, r²SCAN single point, 2 runs (78 atoms): 8 s (20 k-points) and 20 s (60 k-points) on 16 vCPUs (AMD EPYC).", "Our DFT code, r²SCAN single point with band energies, 3 runs (78 atoms): from 20 s (20 k-points, bands at 30 k-points) to 32 s (32 k-points, bands at 4 k-points) on 16 vCPUs, summing to 73 s.", "Our DFT code, HSE06 single point with band energies (78 atoms, 10 k-points, bands at 2 k-points): 2.5 min on 32 vCPUs (AMD EPYC).", "Our DFT code, r²SCAN DFPT Γ-point phonons, permittivity and Born charges with their ground state (78 atoms, 20 k-points, further k-points of its own for the field's response): 4.6 min on 16 vCPUs (AMD EPYC).", "pydefect, finite-size charge corrections, 9 runs: 2 to 5 s each on 4 vCPUs (AMD EPYC), summing to 29 s.", "Its runs, timed or not, include those on the perfect crystal, and any on an element, but not those behind its hull of competing phases."]}}